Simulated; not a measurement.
{"series": "Ions by the loss of NH2 from GeCl₃₋ₙ(NH2)ₙ, in the gas", "what_changes": "the number of Cl ligands that NH2 replaces, n", "about": "These values are gathered from the members' own records, and the series may have further members that aren't given here. A pair of members is compared in the methods that have both. The methods disagree on it if two put it in opposite orders, each by more than any stated margin, and it's otherwise too close to tell if one is within that margin. Signs are counted likewise. A percentage is null where the mean size is within the margin. Agreement between methods doesn't show that they're right.", "quantities": [{"quantity": "the threshold at 0 K of dissociative attachment, with the electron on what is lost, in eV", "methods_and_checks": ["A threshold is the least energy that an electron has to bring for the parts at rest, with no barrier or resonance calculated, and a negative one means that the step gives out energy. Single points in PySCF, in a triple-zeta basis with diffuse functions (quadruple zeta for CCSD(T)), on ωB97X-D3(BJ) structures, with a shared spin–orbit shift and, unless the value is vertical, zero-point energy. A member may never have been made. Each ion has the lowest form that any start reached. Other isomers weren't searched for, and may lie lower. Thresholds of attachment aren't checked against measurements."], "members": [{"member": "e⁻ + GeCl2(NH2) → GeCl2 + NH2⁻", "ωB97M-V": 0.9, "PBE0-D3(BJ)": 1.12, "r²SCAN-D4": 1.14, "B2GP-PLYP-D3(BJ)": 0.98, "CCSD(T)": 0.9}, {"member": "e⁻ + GeCl(NH2)2 → GeCl(NH2) + NH2⁻", "ωB97M-V": 0.71, "PBE0-D3(BJ)": 0.93, "r²SCAN-D4": 0.93, "B2GP-PLYP-D3(BJ)": 0.78, "CCSD(T)": 0.71}, {"member": "e⁻ + Ge(NH2)3 → Ge(NH2)2 + NH2⁻", "ωB97M-V": 0.72, "PBE0-D3(BJ)": 0.96, "r²SCAN-D4": 0.96, "B2GP-PLYP-D3(BJ)": 0.79, "CCSD(T)": 0.72}], "agreement": {"margin": 0.05, "all methods": {"on_each_member's_sign": {"agree": 3, "disagree": 0}, "on_each_pair's_order": {"agree": 2, "disagree": 0, "too_close_to_tell": 1}}, "PBE0-D3(BJ) against ωB97M-V": {"on_each_member's_sign": {"agree": 3, "disagree": 0}, "on_each_pair's_order": {"agree": 2, "disagree": 0, "too_close_to_tell": 1}, "mean_difference": 0.227, "mean_absolute_difference_as_percent_of_the_mean_size": 29.2, "mean_absolute_difference_in_changes_between_members_as_percent_of_their_mean_size": 10.5}, "r²SCAN-D4 against ωB97M-V": {"on_each_member's_sign": {"agree": 3, "disagree": 0}, "on_each_pair's_order": {"agree": 2, "disagree": 0, "too_close_to_tell": 1}, "mean_difference": 0.233, "mean_absolute_difference_as_percent_of_the_mean_size": 30.0, "mean_absolute_difference_in_changes_between_members_as_percent_of_their_mean_size": 10.5}, "B2GP-PLYP-D3(BJ) against ωB97M-V": {"on_each_member's_sign": {"agree": 3, "disagree": 0}, "on_each_pair's_order": {"agree": 2, "disagree": 0, "too_close_to_tell": 1}, "mean_difference": 0.0733, "mean_absolute_difference_as_percent_of_the_mean_size": 9.4, "mean_absolute_difference_in_changes_between_members_as_percent_of_their_mean_size": 5.3}, "CCSD(T) against ωB97M-V": {"on_each_member's_sign": {"agree": 3, "disagree": 0}, "on_each_pair's_order": {"agree": 2, "disagree": 0, "too_close_to_tell": 1}, "mean_difference": 0.0, "mean_absolute_difference_as_percent_of_the_mean_size": 0.0, "mean_absolute_difference_in_changes_between_members_as_percent_of_their_mean_size": 0.0}}}, {"quantity": "the threshold at 0 K of dissociative ionisation, in eV", "methods_and_checks": ["A threshold is the least energy that an electron has to bring for the parts at rest, with no barrier or resonance calculated, and a negative one means that the step gives out energy. Single points in PySCF, in a triple-zeta basis with diffuse functions (quadruple zeta for CCSD(T)), on ωB97X-D3(BJ) structures, with a shared spin–orbit shift and, unless the value is vertical, zero-point energy. A member may never have been made. Each ion has the lowest form that any start reached. Other isomers weren't searched for, and may lie lower. The check that follows covers only the members that are marked as within it. On 16 measured thresholds of dissociative ionisation (of halomethanes, three hydrides and three carbonyls), ωB97M-V is off by a mean of 0.25 eV (2.1%), which passes the limit of 3% that was set beforehand, as do its trends."], "members": [{"member": "e⁻ + GeCl2(NH2) → GeCl2⁺ + NH2 + 2 e⁻", "ωB97M-V": 11.7, "PBE0-D3(BJ)": 11.68, "r²SCAN-D4": 11.66, "B2GP-PLYP-D3(BJ)": 11.71, "CCSD(T)": 11.78}, {"member": "e⁻ + GeCl(NH2)2 → GeCl(NH2)⁺ + NH2 + 2 e⁻", "ωB97M-V": 10.89, "PBE0-D3(BJ)": 10.88, "r²SCAN-D4": 10.84, "B2GP-PLYP-D3(BJ)": 10.89, "CCSD(T)": 10.97}, {"member": "e⁻ + Ge(NH2)3 → Ge(NH2)2⁺ + NH2 + 2 e⁻", "ωB97M-V": 10.08, "PBE0-D3(BJ)": 10.04, "r²SCAN-D4": 9.98, "B2GP-PLYP-D3(BJ)": 10.08, "CCSD(T)": 10.17}], "agreement": {"margin": 0.05, "all methods": {"on_each_member's_sign": {"agree": 3, "disagree": 0}, "on_each_pair's_order": {"agree": 3, "disagree": 0}}, "PBE0-D3(BJ) against ωB97M-V": {"on_each_member's_sign": {"agree": 3, "disagree": 0}, "on_each_pair's_order": {"agree": 3, "disagree": 0}, "mean_difference": -0.0233, "mean_absolute_difference_as_percent_of_the_mean_size": 0.2, "mean_absolute_difference_in_changes_between_members_as_percent_of_their_mean_size": 1.9}, "r²SCAN-D4 against ωB97M-V": {"on_each_member's_sign": {"agree": 3, "disagree": 0}, "on_each_pair's_order": {"agree": 3, "disagree": 0}, "mean_difference": -0.0633, "mean_absolute_difference_as_percent_of_the_mean_size": 0.6, "mean_absolute_difference_in_changes_between_members_as_percent_of_their_mean_size": 3.7}, "B2GP-PLYP-D3(BJ) against ωB97M-V": {"on_each_member's_sign": {"agree": 3, "disagree": 0}, "on_each_pair's_order": {"agree": 3, "disagree": 0}, "mean_difference": 0.00333, "mean_absolute_difference_as_percent_of_the_mean_size": 0.0, "mean_absolute_difference_in_changes_between_members_as_percent_of_their_mean_size": 0.6}, "CCSD(T) against ωB97M-V": {"on_each_member's_sign": {"agree": 3, "disagree": 0}, "on_each_pair's_order": {"agree": 3, "disagree": 0}, "mean_difference": 0.0833, "mean_absolute_difference_as_percent_of_the_mean_size": 0.8, "mean_absolute_difference_in_changes_between_members_as_percent_of_their_mean_size": 0.6}}}, {"quantity": "the threshold at 0 K of dissociative attachment, with the electron on what remains, in eV", "methods_and_checks": ["A threshold is the least energy that an electron has to bring for the parts at rest, with no barrier or resonance calculated, and a negative one means that the step gives out energy. Single points in PySCF, in a triple-zeta basis with diffuse functions (quadruple zeta for CCSD(T)), on ωB97X-D3(BJ) structures, with a shared spin–orbit shift and, unless the value is vertical, zero-point energy. A member may never have been made. Each ion has the lowest form that any start reached. Other isomers weren't searched for, and may lie lower. Thresholds of attachment aren't checked against measurements."], "members": [{"member": "e⁻ + GeCl2(NH2) → GeCl2⁻ + NH2", "ωB97M-V": 0.15, "PBE0-D3(BJ)": 0.18, "r²SCAN-D4": 0.15, "B2GP-PLYP-D3(BJ)": 0.2, "CCSD(T)": 0.19}, {"member": "e⁻ + GeCl(NH2)2 → GeCl(NH2)⁻ + NH2", "ωB97M-V": 0.88, "PBE0-D3(BJ)": 0.9, "r²SCAN-D4": 0.86, "B2GP-PLYP-D3(BJ)": 0.94, "CCSD(T)": 0.92}], "agreement": {"margin": 0.05, "all methods": {"on_each_member's_sign": {"agree": 2, "disagree": 0}, "on_each_pair's_order": {"agree": 1, "disagree": 0}}, "PBE0-D3(BJ) against ωB97M-V": {"on_each_member's_sign": {"agree": 2, "disagree": 0}, "on_each_pair's_order": {"agree": 1, "disagree": 0}, "mean_difference": 0.025, "mean_absolute_difference_as_percent_of_the_mean_size": 4.9, "mean_absolute_difference_in_changes_between_members_as_percent_of_their_mean_size": 1.4}, "r²SCAN-D4 against ωB97M-V": {"on_each_member's_sign": {"agree": 2, "disagree": 0}, "on_each_pair's_order": {"agree": 1, "disagree": 0}, "mean_difference": -0.01, "mean_absolute_difference_as_percent_of_the_mean_size": 1.9, "mean_absolute_difference_in_changes_between_members_as_percent_of_their_mean_size": 2.7}, "B2GP-PLYP-D3(BJ) against ωB97M-V": {"on_each_member's_sign": {"agree": 2, "disagree": 0}, "on_each_pair's_order": {"agree": 1, "disagree": 0}, "mean_difference": 0.055, "mean_absolute_difference_as_percent_of_the_mean_size": 10.7, "mean_absolute_difference_in_changes_between_members_as_percent_of_their_mean_size": 1.4}, "CCSD(T) against ωB97M-V": {"on_each_member's_sign": {"agree": 2, "disagree": 0}, "on_each_pair's_order": {"agree": 1, "disagree": 0}, "mean_difference": 0.04, "mean_absolute_difference_as_percent_of_the_mean_size": 7.8, "mean_absolute_difference_in_changes_between_members_as_percent_of_their_mean_size": 0.0}}}]}